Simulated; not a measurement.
{"formula": "Li2MgPd2In2", "space_group": "R-3m", "property": "optical response and colour of a metal", "method": {"name": "r²SCAN", "program": "dft", "known_error": "In our tests on 21 metals, its reflectance near 633 nm missed the measured one by 4 percentage points in the median, but by 19 to 28 in copper, TiN and AuAl₂, and in an earlier test by 38 in VN."}, "notes": ["The spectrum is that of independent particles, without local fields or spin–orbit coupling. The free electrons' damping isn't calculated, but taken as 0.1 eV. The transitions between bands are smeared by 0.1 eV, and their lifetimes, which would smooth peaks and dips, are left out.", "A reflectance is a flat surface's at normal incidence, and the colour is that of its mirror reflection in daylight. They and ε are means over polarisations. The film is free-standing and has that mean ε, and the sunlight is AM1.5G. The sphere is far smaller than the wavelength, and a value for a range is a mean over photon energy.", "The lowest plasmon is taken as the first energy at which ε₁ rises through zero with an ε₂ under 2, or under 5 if that zero is sharp. The strongest peak of energy loss can lie far higher. Over 8 eV ε₁ often grazes zero, so the plasmon can be many eV wide, and another zero could have counted. Its energy hasn't been tested against measurement."], "structure": {"cell": {"a": 4.533, "c": 20.068}, "sites": [["Li", "6c", 0, 0, 0.1489], ["Mg", "3a", 0, 0, 0], ["Pd", "6c", 0, 0, 0.2854], ["In", "6c", 0, 0, 0.4236]], "relaxed_in": "r²SCAN", "starting_structure": "a guess, made by putting other elements into another crystal's structure, and relaxing or resizing it with learned potentials"}, "values": {"unscreened_plasma_energy_of_free_electrons_eV": 6.34, "least_unscreened_plasma_energy_over_polarisations_eV": 6.17, "polarisation_of_plasmon_and_onset": "none, as they are those of the mean ε", "lowest_plasmon_eV": 11.92, "interband_onset_eV": null, "reflectance_percent": {"450 nm": 38, "550 nm": 71, "633 nm": 77, "650 nm": 77}, "permittivity_at_633_nm": {"ε1": -13, "ε2": 7.9}, "interband_ε2": {"0.5 eV": 43, "0.75 eV": 22, "1 eV": 25, "1.25 eV": 23, "1.5 eV": 18, "2 eV": 6.8, "3 eV": 6.5, "5 eV": 4.4}, "plasmonic_quality_−ε1/ε2_at_633_nm": 1.7, "colour_CIELAB": {"L*": 86, "a*": -2, "b*": 29, "C*": 29}, "sunlight_absorbed_by_an_opaque_piece_percent": 29, "daylight_through_a_10_nm_film_percent": 51, "width_of_hyperbolic_range_eV": 0.0, "absorption_of_a_small_sphere_in_water_um2_per_um3": {"400 to 700 nm": 34, "700 to 1350 nm": 3.8}, "mean_interband_ε2_from_800_to_2500_nm": 25}, "ground_state": {"method": "r²SCAN", "program": "dft", "energy_above_hull_meV_per_atom": 0, "magnetic_order": "none"}, "notes_on_the_results": {"notes": ["The free electrons' plasma energy is 6.34 eV (6.4 across c and 6.2 along c). The mean ε₁ first rises through zero at 3.12 eV, but with an ε₂ of 6.8 that is too damped to count as a plasmon. The lowest zero that is sharp, or has little loss, is the plasmon at 11.92 eV.", "Up to 8 eV, the mean ε₂ of the transitions between bands has a local peak of 10 at 3.9 eV. It is already over 1 at 0.3 eV, the lowest energy that is looked at, so no onset is given. A clear window, in which it stays under 1 just above the plasmon, is looked for only where the plasmon lies under 5 eV.", "At 633 nm, depending on the polarisation, it reflects 78% across c and 76% along c, a contrast of 2 points.", "Between 0.5 and 5 eV, a small sphere of it in water absorbs with its most prominent peak at 2.49 eV, where its cross-section for each volume is 58 μm² per μm³ and ε is −4.0 + 4.1i for the polarisation that absorbs most. By 5 eV that cross-section has risen further, to 118. The sphere's plasmon needs ε₁ near −3.5 and a small ε₂.", "From 2.96 eV to 3.89 eV, ε₁ is negative for one polarisation and positive for another. But to count as hyperbolic it has to be larger in size than ε₂ in both, and no such range is 0.05 eV wide. Within that stretch it comes nearest at 3.36 eV, where ε is 2.3 + 6.0i across c and −1.5 + 8.5i along c."]}, "run_times": {"this_property": ["r²SCAN single point with independent-particle optics (7 atoms, 500 k-points, 86 bands, k·p interpolation between the k-points): 89 s on 4 vCPUs (Intel Xeon)."]}}